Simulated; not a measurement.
{"formula": "Zn0.743Pb0.257Se", "space_group": "F-43m", "property": "random alloy", "of": {"alloy": "Zn1-xPbxSe", "x": 0.257}, "method": {"name": "r²SCAN on a special quasirandom cell of 70 atoms, at 0 K and without the entropy of mixing; the gap is HSE06's without spin–orbit coupling, self-consistent on one k-point, plus what a dense mesh adds in the end members, and with degenerate band edges averaged", "program": "The DFT code, and icet 4.0 for the arrangement", "known_error": "In our tests on 14 alloys of tetrahedral semiconductors, the gap (with spin–orbit coupling, where that was calculated) was on average 0.2 eV narrower than the measured one (mostly at low temperature)."}, "notes": ["The distances are means over each shared site's 4 nearest atoms in the structure that is given, and leave out any bond that the cell has formed since.", "The formation energy is relative to fcc Pb, hcp Zn and trigonal Se.", "Our list of phases has no other structure of this formula, so none was compared."], "caution": "Some of these results are doubtful; see the notes after them.", "values": {"band_gap_eV": 1.84, "band_gap_with_spin_orbit_eV": null, "gap_type": null, "bowing_at_this_x_eV": null, "end_members_gaps_in_this_structure_eV": {"ZnSe": 2.42, "PbSe": 1.06}, "mixing_energy_meV_per_atom": 34.3, "interaction_parameter_eV_per_shared_site": 0.359, "formation_energy_eV_per_atom": -0.708, "density_g_per_cm3": 5.86, "volume_Å3_per_atom": 25.62, "volume_above_vegards_law_percent": -2.2, "mean_lengths_of_the_given_structures_bonds_Å": {"Zn–Se": 2.51, "Pb–Se": 2.98}}, "structure": {"cell": {"a": 5.925}, "sites": [[{"Zn": 0.743, "Pb": 0.257}, "4a", 0, 0, 0], ["Se", "4c", 0.25, 0.25, 0.25]], "relaxed_in": "r²SCAN", "starting_structure": "one between the relaxed ZnSe and PbSe, both begun in the structure of ZnSe, which is a measured one from the Crystallography Open Database"}, "ground_state": {"method": "r²SCAN", "program": "dft", "energy_above_hull_meV_per_atom": 98}, "notes_on_the_results": {"notes": ["The cell didn't keep the structure that is given, since its atoms moved up to 1.6 Å from their sites and it was strained by 9%, so its values are those of a distorted form.", "The valence top has only 4% of its weight at Γ and the conduction bottom has only 7% of its weight at Γ, unlike an end member's, so the gap counts as neither direct nor indirect. It may be narrower in a larger cell.", "The gap with spin–orbit coupling has no value, since the valence top's levels lie 0.34 eV apart in this cell, and the coupling moves them differently. Taken as it stands, the coupling's change of −0.28 eV would give 1.56 eV.", "The bowing has no value, since a band edge is unlike the end members'. Taken as they stand, the gaps would give 5.89 eV.", "That figure is of the gap at Γ, which is 2.42 eV in ZnSe and 4.56 in PbSe.", "Among measured and predicted phases the hull is of ZnSe (F-43m) and PbSe (Fm-3m), and lies 64 meV per atom below the end members in this structure, from which the mixing energy is taken.", "The structure is the supercell's average, in ZnSe's symmetry, and the atoms lie up to 1.59 Å from its sites. A learned potential took the relaxation's first steps, and DFT finished it."]}, "run_times": {"this_property": ["r²SCAN single point, 6 runs (2 atoms): from 5 s (6×6×6 k-mesh, spin-polarised) to 12 s (280 k-points) on 4 vCPUs, summing to 45 s.", "r²SCAN relaxation, 5 runs (2 atoms): from 4 s (6×6×6 k-mesh, 4 steps) to 11 s (8×8×8 k-mesh, 3 steps) on 4 vCPUs, summing to 36 s.", "r²SCAN relaxation (70 atoms, 2×2×2 k-mesh, 9 steps): 2.8 min on 16 vCPUs (AMD EPYC).", "r²SCAN single point with band energies, 7 runs (2 atoms): from 4 s (6×6×6 k-mesh, bands at 51 k-points) to 8 s (7×7×7 k-mesh, bands at 68 k-points) on 4 vCPUs, summing to 39 s.", "r²SCAN single point with band energies (70 atoms, 1 k-point, bands at 1 k-point): 22 s on 16 vCPUs (AMD EPYC).", "The learned potential PET-MAD, first guess at the structure, which DFT may not use (2 atoms): 10 s on 4 vCPUs (AMD EPYC).", "The learned potential PET-MAD, relaxations of the shaken end members, with the choice of their supercell (70 atoms): 2.0 min on 4 vCPUs (Intel Xeon).", "HSE06 single point with band energies, 4 runs (2 atoms, bands at 3 k-points): from 9 s to 14 s (both of those: 35 k-points) on 16 vCPUs (AMD EPYC), summing to 48 s.", "icet and the learned potential PET-MAD, search for a special quasirandom structure, and its relaxation to start DFT from (70 atoms): 1.7 min on 4 vCPUs (Intel Xeon).", "r²SCAN+SOC single point with band energies, 2 runs (2 atoms, 35 k-points, bands at 3 k-points): 8 to 13 s each on 4 vCPUs (AMD EPYC).", "r²SCAN+SOC single point with band energies (70 atoms, 1 k-point, bands at 1 k-point): 85 s on 16 vCPUs (AMD EPYC).", "HSE06 single point with unfolded bands (70 atoms, 1 k-point, bands at 1 k-point): 17 min on 16 vCPUs (AMD EPYC).", "Together these used 6.3 vCPU-hours.", "Its runs, timed or not, include those on its pure end members."]}}